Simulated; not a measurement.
{"formula": "Sr2Zn4Ga", "space_group": "P2_1/m", "property": "Bader charges", "method": {"name": "r²SCAN, with Bader's analysis of the density", "program": "our DFT code", "known_error": "In our tests on over 100 crystals, our DFT code's and VASP's mean charges of an element differed by 0.01 e in the median, and by about 0.3 e at most, in perchlorates, where our DFT code's match a calculation with all the electrons."}, "notes": ["Sites are numbered by element in the order of the structure's list, and are given only where an element's atoms differ by 0.05 e or more.", "A Bader charge is not an oxidation state: in a salt it's usually smaller, and in an alloy it also counts how the atoms share the space.", "Our own script averages the atoms' charges, and gives any maximum of the density on a bond between two like atoms of a non-metal or metalloid to those atoms.", "Electrons between the atoms, as in an electride, count as an atom's unless the density has a maximum there."], "values": {"mean_charges_e": {"Sr": 1.32, "Zn": -0.48, "Ga": -0.73}, "charges_of_unlike_sites_e": {"Zn1": -0.66, "Zn2": -0.43, "Zn3": -0.41}, "mean_basin_volumes_Å3": {"Sr": 20.0, "Zn": 22.2, "Ga": 27.9}}, "structure": {"cell": {"a": 6.103, "b": 6.132, "c": 8.706, "beta": 106.02}, "sites": [["Sr", "2e", 0.1196, 0.25, 0.4019], ["Sr", "2e", 0.751, 0.25, 0.9796], ["Zn", "2e", 0.3011, 0.25, 0.0849], ["Zn", "2e", 0.6916, 0.25, 0.5946], ["Zn", "4f", 0.424, 0.5364, 0.6896], ["Ga", "2e", 0.1509, 0.25, 0.7807]], "relaxed_in": "r²SCAN", "starting_structure": "a calculated one from the Alexandria database"}, "ground_state": {"method": "r²SCAN", "program": "our DFT code", "energy_above_hull_meV_per_atom": 48, "magnetic_order": "none"}, "run_times": {"this_property": ["Our DFT code, r²SCAN single point with Bader charges (14 atoms, 280 k-points): 26 s on 16 vCPUs (Intel Xeon)."]}}